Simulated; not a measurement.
{"material": "amorphous LuScO₃ on GaN", "family": "amorphous insulators on GaN and silicon carbide", "design": {"channel": "GaN", "host": "Lu", "guest": "Sc", "share": 0.5, "nitrogen": 0}, "what": "one periodic stack of amorphous LuScO₃ and GaN(0001), with two interfaces", "formula": "Ga120Lu22Sc22H18N120O75", "method": "Quenched from the melt with the learned potential PET-MAD, and partly relaxed in r²SCAN with the channel's inner planes held. The barriers use this stack's line-up, HSE06 edges for the channel, and dielectric-dependent PBE0 edges for the vibrating glass. The channel is two mirrored halves, whose backs are capped with hydrogen and face each other across a gap.", "check_against_measurements": {"summary": "Barriers for holes were compared with 18 photoemission values from three groups, mostly of simple oxides on GaN. A change of insulator within one group's values was 0.63 eV off, against 1.03 eV for predicting no change, but among the metal oxides alone it was hardly better than predicting no change. Barriers for electrons failed the same check (1.6 eV off, no better than no change), and oxynitrides, the interface's own dipole and the other properties are unchecked.", "properties": {"barrier for holes": {"bar": "missed, with an error in a change of 0.63 eV, where 0.5 was allowed and predicting no change gives 1.03", "least_change_taken_as_resolved": "0.65 eV"}}, "failed": {"barrier for electrons": "an error in a change of 1.63 eV, against a bar of 0.50 and 1.60 for predicting no change"}}, "caveats": ["The hybrid's gaps of these glasses can miss those of real films by about 2 eV either way. Silica's is 9.9 eV against a measured 8.9 (Afanas'ev and Stesmans, 2000), and MgO's barriers on GaN are 2.3 eV for holes and 0.1 for electrons, against a measured 1.2 and 2.8 (Supardan and colleagues, 2019)."], "caution": "Some of these results are doubtful; see the notes after them.", "quench_ps": 14.1, "barriers_ev": {"electrons": 1.696, "holes": 0.955}, "r2scan_gap_at_one_k_point_ev": 2.302, "largest_force_left_ev_angstrom": 0.403, "structure_from_learned_potential": {"lattice_angstrom": [[9.567, 5.524, 0.0], [-9.567, 5.524, 0.0], [0.0, 0.0, 46.967]], "sites_fractional": [["Ga", 0.9992, 0.5019, 0.598], ["Ga", 0.1702, 0.8372, 0.5987], ["Ga", 0.0009, 0.0039, 0.5971], ["Ga", 0.167, 0.336, 0.5971], ["Ga", 0.3312, 0.666, 0.5976], ["Ga", 0.3333, 0.17, 0.597], ["Ga", 0.4971, 0.4989, 0.5966], ["Ga", 0.6687, 0.8351, 0.5959], ["Ga", 0.5015, 0.0045, 0.597], ["Ga", 0.6643, 0.3336, 0.5985], ["Ga", 0.8348, 0.6657, 0.5965], ["Ga", 0.8338, 0.1712, 0.5971], ["N", 0.1662, 0.669, 0.5846], ["N", 0.3332, 0.0022, 0.5838], ["N", 0.166, 0.1693, 0.5835], ["N", 0.3318, 0.5019, 0.5833], ["N", 0.499, 0.8336, 0.5843], ["N", 0.4992, 0.3344, 0.5834], ["N", 0.6675, 0.6668, 0.5837], ["N", 0.8344, 0.0031, 0.5835], ["N", 0.6673, 0.1692, 0.5836], ["N", 0.8334, 0.4995, 0.5836], ["N", 0.002, 0.8361, 0.5846], ["N", 0.0015, 0.3375, 0.5838], ["Ga", 0.1664, 0.6669, 0.5425], ["Ga", 0.3331, 0.0001, 0.5422], ["Ga", 0.1668, 0.1671, 0.542], ["Ga", 0.333, 0.5002, 0.5419], ["Ga", 0.4995, 0.8333, 0.5423], ["Ga", 0.5002, 0.3333, 0.5421], ["Ga", 0.6668, 0.6664, 0.542], ["Ga", 0.8339, 0.0008, 0.542], ["Ga", 0.6669, 0.1673, 0.5422], ["Ga", 0.8333, 0.4994, 0.5422], ["Ga", 0.0007, 0.8338, 0.5425], ["Ga", 0.0004, 0.3341, 0.5422], ["N", 0.0, 0.5, 0.5285], ["N", 0.1667, 0.8333, 0.5285], ["N", 0.0, 0.0, 0.5285], ["N", 0.1667, 0.3333, 0.5285], ["N", 0.3333, 0.6667, 0.5285], ["N", 0.3333, 0.1667, 0.5285], ["N", 0.5, 0.5, 0.5285], ["N", 0.6667, 0.8333, 0.5285], ["N", 0.5, 0.0, 0.5285], ["N", 0.6667, 0.3333, 0.5285], ["N", 0.8333, 0.6667, 0.5285], ["N", 0.8333, 0.1667, 0.5285], ["Ga", 0.0, 0.5, 0.4868], ["Ga", 0.1667, 0.8333, 0.4868], ["Ga", 0.0, 0.0, 0.4868], ["Ga", 0.1667, 0.3333, 0.4868], ["Ga", 0.3333, 0.6667, 0.4868], ["Ga", 0.3333, 0.1667, 0.4868], ["Ga", 0.5, 0.5, 0.4868], ["Ga", 0.6667, 0.8333, 0.4868], ["Ga", 0.5, 0.0, 0.4868], ["Ga", 0.6667, 0.3333, 0.4868], ["Ga", 0.8333, 0.6667, 0.4868], ["Ga", 0.8333, 0.1667, 0.4868], ["N", 0.1667, 0.6667, 0.4732], ["N", 0.3333, 1.0, 0.4732], ["N", 0.1667, 0.1667, 0.4732], ["N", 0.3333, 0.5, 0.4732], ["N", 0.5, 0.8333, 0.4732], ["N", 0.5, 0.3333, 0.4732], ["N", 0.6667, 0.6667, 0.4732], ["N", 0.8333, 1.0, 0.4732], ["N", 0.6667, 0.1667, 0.4732], ["N", 0.8333, 0.5, 0.4732], ["N", 0.0, 0.8333, 0.4732], ["N", 1.0, 0.3333, 0.4732], ["Ga", 0.1667, 0.6667, 0.4315], ["Ga", 0.3333, 1.0, 0.4315], ["Ga", 0.1667, 0.1667, 0.4315], ["Ga", 0.3333, 0.5, 0.4315], ["Ga", 0.5, 0.8333, 0.4315], ["Ga", 0.5, 0.3333, 0.4315], ["Ga", 0.6667, 0.6667, 0.4315], ["Ga", 0.8333, 1.0, 0.4315], ["Ga", 0.6667, 0.1667, 0.4315], ["Ga", 0.8333, 0.5, 0.4315], ["Ga", 0.0, 0.8333, 0.4315], ["Ga", 1.0, 0.3333, 0.4315], ["N", 0.0, 0.5, 0.4179], ["N", 0.1667, 0.8333, 0.4179], ["N", 0.0, 0.0, 0.4179], ["N", 0.1667, 0.3333, 0.4179], ["N", 0.3333, 0.6667, 0.4179], ["N", 0.3333, 0.1667, 0.4179], ["N", 0.5, 0.5, 0.4179], ["N", 0.6667, 0.8333, 0.4179], ["N", 0.5, 0.0, 0.4179], ["N", 0.6667, 0.3333, 0.4179], ["N", 0.8333, 0.6667, 0.4179], ["N", 0.8333, 0.1667, 0.4179], ["Ga", 0.0, 0.5, 0.3762], ["Ga", 0.1667, 0.8333, 0.3762], ["Ga", 0.0, 0.0, 0.3762], ["Ga", 0.1667, 0.3333, 0.3762], ["Ga", 0.3333, 0.6667, 0.3762], ["Ga", 0.3333, 0.1667, 0.3762], ["Ga", 0.5, 0.5, 0.3762], ["Ga", 0.6667, 0.8333, 0.3762], ["Ga", 0.5, 0.0, 0.3762], ["Ga", 0.6667, 0.3333, 0.3762], ["Ga", 0.8333, 0.6667, 0.3762], ["Ga", 0.8333, 0.1667, 0.3762], ["N", 0.1667, 0.6667, 0.3626], ["N", 0.3333, 1.0, 0.3626], ["N", 0.1667, 0.1667, 0.3626], ["N", 0.3333, 0.5, 0.3626], ["N", 0.5, 0.8333, 0.3626], ["N", 0.5, 0.3333, 0.3626], ["N", 0.6667, 0.6667, 0.3626], ["N", 0.8333, 1.0, 0.3626], ["N", 0.6667, 0.1667, 0.3626], ["N", 0.8333, 0.5, 0.3626], ["N", 0.0, 0.8333, 0.3626], ["N", 1.0, 0.3333, 0.3626], ["H", 0.3333, 1.0, 0.3409], ["H", 0.1667, 0.1667, 0.3409], ["H", 0.3333, 0.5, 0.3409], ["H", 0.5, 0.8333, 0.3409], ["H", 0.6667, 0.6667, 0.3409], ["H", 0.6667, 0.1667, 0.3409], ["H", 0.8333, 0.5, 0.3409], ["H", 0.0, 0.8333, 0.3409], ["H", 1.0, 0.3333, 0.3409], ["Ga", 0.0007, 0.4964, 0.9998], ["Ga", 0.1658, 0.829, 0.9998], ["Ga", 0.999, 0.9986, 0.9993], ["Ga", 0.1671, 0.3307, 0.9993], ["Ga", 0.3338, 0.6649, 0.0008], ["Ga", 0.3355, 0.1685, 0.0006], ["Ga", 0.4987, 0.5005, 0.0], ["Ga", 0.6661, 0.8326, 0.0012], ["Ga", 0.5049, 0.9977, 0.999], ["Ga", 0.6639, 0.331, 0.9964], ["Ga", 0.8322, 0.6638, 0.0071], ["Ga", 0.8333, 0.1673, 0.0002], ["N", 0.1652, 0.6641, 0.014], ["N", 0.3344, 0.9988, 0.0124], ["N", 0.1663, 0.1633, 0.0134], ["N", 0.3309, 0.4973, 0.0139], ["N", 0.4999, 0.8314, 0.0146], ["N", 0.501, 0.3338, 0.0137], ["N", 0.6669, 0.6664, 0.0145], ["N", 0.8341, 0.9998, 0.0139], ["N", 0.6665, 0.1678, 0.0129], ["N", 0.8324, 0.4961, 0.0129], ["N", 0.0002, 0.8323, 0.0135], ["N", 0.001, 0.3315, 0.014], ["Ga", 0.1666, 0.6662, 0.0553], ["Ga", 0.3342, 0.0002, 0.0546], ["Ga", 0.1669, 0.1668, 0.055], ["Ga", 0.3325, 0.4993, 0.0552], ["Ga", 0.4997, 0.8335, 0.0556], ["Ga", 0.5006, 0.3334, 0.0549], ["Ga", 0.665, 0.6666, 0.0563], ["Ga", 0.8338, 0.0005, 0.0552], ["Ga", 0.6665, 0.167, 0.0546], ["Ga", 0.8329, 0.4969, 0.0555], ["Ga", 0.0019, 0.8352, 0.0559], ["Ga", 0.0005, 0.3329, 0.0552], ["N", 0.0, 0.5, 0.0689], ["N", 0.1667, 0.8333, 0.0689], ["N", 0.0, 0.0, 0.0689], ["N", 0.1667, 0.3333, 0.0689], ["N", 0.3333, 0.6667, 0.0689], ["N", 0.3333, 0.1667, 0.0689], ["N", 0.5, 0.5, 0.0689], ["N", 0.6667, 0.8333, 0.0689], ["N", 0.5, 0.0, 0.0689], ["N", 0.6667, 0.3333, 0.0689], ["N", 0.8333, 0.6667, 0.0689], ["N", 0.8333, 0.1667, 0.0689], ["Ga", 0.0, 0.5, 0.1106], ["Ga", 0.1667, 0.8333, 0.1106], ["Ga", 0.0, 0.0, 0.1106], ["Ga", 0.1667, 0.3333, 0.1106], ["Ga", 0.3333, 0.6667, 0.1106], ["Ga", 0.3333, 0.1667, 0.1106], ["Ga", 0.5, 0.5, 0.1106], ["Ga", 0.6667, 0.8333, 0.1106], ["Ga", 0.5, 0.0, 0.1106], ["Ga", 0.6667, 0.3333, 0.1106], ["Ga", 0.8333, 0.6667, 0.1106], ["Ga", 0.8333, 0.1667, 0.1106], ["N", 0.1667, 0.6667, 0.1242], ["N", 0.3333, 1.0, 0.1242], ["N", 0.1667, 0.1667, 0.1242], ["N", 0.3333, 0.5, 0.1242], ["N", 0.5, 0.8333, 0.1242], ["N", 0.5, 0.3333, 0.1242], ["N", 0.6667, 0.6667, 0.1242], ["N", 0.8333, 1.0, 0.1242], ["N", 0.6667, 0.1667, 0.1242], ["N", 0.8333, 0.5, 0.1242], ["N", 0.0, 0.8333, 0.1242], ["N", 1.0, 0.3333, 0.1242], ["Ga", 0.1667, 0.6667, 0.1659], ["Ga", 0.3333, 1.0, 0.1659], ["Ga", 0.1667, 0.1667, 0.1659], ["Ga", 0.3333, 0.5, 0.1659], ["Ga", 0.5, 0.8333, 0.1659], ["Ga", 0.5, 0.3333, 0.1659], ["Ga", 0.6667, 0.6667, 0.1659], ["Ga", 0.8333, 1.0, 0.1659], ["Ga", 0.6667, 0.1667, 0.1659], ["Ga", 0.8333, 0.5, 0.1659], ["Ga", 0.0, 0.8333, 0.1659], ["Ga", 1.0, 0.3333, 0.1659], ["N", 0.0, 0.5, 0.1795], ["N", 0.1667, 0.8333, 0.1795], ["N", 0.0, 0.0, 0.1795], ["N", 0.1667, 0.3333, 0.1795], ["N", 0.3333, 0.6667, 0.1795], ["N", 0.3333, 0.1667, 0.1795], ["N", 0.5, 0.5, 0.1795], ["N", 0.6667, 0.8333, 0.1795], ["N", 0.5, 0.0, 0.1795], ["N", 0.6667, 0.3333, 0.1795], ["N", 0.8333, 0.6667, 0.1795], ["N", 0.8333, 0.1667, 0.1795], ["Ga", 0.0, 0.5, 0.2212], ["Ga", 0.1667, 0.8333, 0.2212], ["Ga", 0.0, 0.0, 0.2212], ["Ga", 0.1667, 0.3333, 0.2212], ["Ga", 0.3333, 0.6667, 0.2212], ["Ga", 0.3333, 0.1667, 0.2212], ["Ga", 0.5, 0.5, 0.2212], ["Ga", 0.6667, 0.8333, 0.2212], ["Ga", 0.5, 0.0, 0.2212], ["Ga", 0.6667, 0.3333, 0.2212], ["Ga", 0.8333, 0.6667, 0.2212], ["Ga", 0.8333, 0.1667, 0.2212], ["N", 0.1667, 0.6667, 0.2348], ["N", 0.3333, 1.0, 0.2348], ["N", 0.1667, 0.1667, 0.2348], ["N", 0.3333, 0.5, 0.2348], ["N", 0.5, 0.8333, 0.2348], ["N", 0.5, 0.3333, 0.2348], ["N", 0.6667, 0.6667, 0.2348], ["N", 0.8333, 1.0, 0.2348], ["N", 0.6667, 0.1667, 0.2348], ["N", 0.8333, 0.5, 0.2348], ["N", 0.0, 0.8333, 0.2348], ["N", 1.0, 0.3333, 0.2348], ["H", 0.3333, 1.0, 0.2565], ["H", 0.1667, 0.1667, 0.2565], ["H", 0.3333, 0.5, 0.2565], ["H", 0.5, 0.8333, 0.2565], ["H", 0.6667, 0.6667, 0.2565], ["H", 0.6667, 0.1667, 0.2565], ["H", 0.8333, 0.5, 0.2565], ["H", 0.0, 0.8333, 0.2565], ["H", 1.0, 0.3333, 0.2565], ["O", 0.273, 0.5051, 0.7421], ["Lu", 0.4852, 0.9627, 0.7205], ["O", 0.6521, 0.1236, 0.7455], ["Lu", 0.3298, 0.9179, 0.8707], ["O", 0.4417, 0.3707, 0.7494], ["O", 0.0179, 0.1879, 0.6841], ["O", 0.3492, 0.3046, 0.8379], ["O", 0.8232, 0.1098, 0.7968], ["O", 0.8533, 0.3501, 0.6888], ["O", 0.3278, 0.3144, 0.9034], ["O", 0.3237, 0.6613, 0.6381], ["O", 0.3336, 0.9778, 0.7508], ["O", 0.6572, 0.7804, 0.7879], ["O", 0.5023, 0.5139, 0.9621], ["Lu", 0.1169, 0.5122, 0.7687], ["O", 0.8432, 0.1694, 0.961], ["O", 0.8554, 0.6952, 0.8046], ["Sc", 0.1742, 0.1787, 0.6605], ["O", 0.6547, 0.9673, 0.6905], ["Lu", 0.5125, 0.2084, 0.7587], ["O", 0.6021, 0.4488, 0.8061], ["O", 0.8243, 0.9661, 0.7465], ["O", 0.0108, 0.4869, 0.961], ["O", 0.6671, 0.8407, 0.9623], ["O", 0.1894, 0.8898, 0.8358], ["Sc", 0.8857, 0.0446, 0.876], ["Lu", 0.9963, 0.8952, 0.8302], ["O", 0.9797, 0.6604, 0.6867], ["O", 0.4552, 0.84, 0.8524], ["Sc", 0.694, 0.8307, 0.7152], ["O", 0.6759, 0.8397, 0.6357], ["O", 0.5103, 0.6674, 0.6847], ["Lu", 0.1645, 0.994, 0.7303], ["Sc", 0.8532, 0.6123, 0.7229], ["O", 0.1399, 0.4773, 0.9106], ["O", 0.9751, 0.4528, 0.8049], ["Sc", 0.691, 0.1085, 0.825], ["O", 0.462, 0.1657, 0.7065], ["O", 0.2621, 0.6996, 0.7937], ["Lu", 0.6625, 0.6491, 0.6588], ["O", 0.5303, 0.8161, 0.7409], ["O", 0.4849, 0.5105, 0.6353], ["O", 0.3465, 0.8546, 0.6856], ["O", 0.1701, 0.0117, 0.685], ["Sc", 0.8505, 0.8145, 0.7689], ["O", 0.4964, 0.0026, 0.6361], ["Sc", 0.6622, 0.959, 0.772], ["Lu", 0.3126, 0.9123, 0.796], ["Lu", 0.3329, 0.9861, 0.9408], ["O", 0.3213, 0.341, 0.6885], ["O", 0.9979, 0.5023, 0.6384], ["Lu", 0.5029, 0.8387, 0.6582], ["O", 0.9903, 0.9914, 0.9599], ["O", 0.8394, 0.6605, 0.6363], ["O", 0.983, 0.8044, 0.7398], ["O", 0.5275, 0.9809, 0.7992], ["O", 0.7089, 0.9389, 0.9052], ["O", 0.2025, 0.4993, 0.8488], ["Lu", 0.8349, 0.0198, 0.6623], ["O", 0.648, 0.3395, 0.9584], ["Sc", 0.8109, 0.4693, 0.6611], ["O", 0.3365, 0.1735, 0.9598], ["Sc", 0.0117, 0.3283, 0.9385], ["Sc", 0.3526, 0.6485, 0.8259], ["O", 0.9919, 0.301, 0.744], ["Sc", 0.4991, 0.3648, 0.7084], ["Sc", 0.9908, 0.1393, 0.7694], ["O", 0.7005, 0.394, 0.7456], ["O", 0.4909, 0.6138, 0.8529], ["O", 0.3185, 0.1658, 0.6362], ["O", 0.2375, 0.0298, 0.9045], ["O", 0.0044, 0.0111, 0.6374], ["Sc", 0.338, 0.5036, 0.6623], ["Lu", 0.1744, 0.6509, 0.9367], ["O", 0.0088, 0.9811, 0.7903], ["Sc", 0.5039, 0.8103, 0.9379], ["Lu", 0.3132, 0.4916, 0.8864], ["Lu", 0.0238, 0.331, 0.8296], ["O", 0.1677, 0.4867, 0.6848], ["O", 0.383, 0.1607, 0.7955], ["Lu", 0.8076, 0.4797, 0.79], ["O", 0.6997, 0.6703, 0.7381], ["O", 0.6843, 0.5072, 0.6893], ["Lu", 0.4844, 0.6039, 0.7558], ["O", 0.1464, 0.1664, 0.7415], ["O", 0.7816, 0.848, 0.8528], ["Sc", 0.3277, 0.3306, 0.7952], ["O", 0.4688, 0.6725, 0.9067], ["O", 0.9532, 0.5318, 0.7486], ["O", 0.1333, 0.3038, 0.7953], ["O", 0.4447, 0.1336, 0.8618], ["Sc", 0.2744, 0.1694, 0.8705], ["O", 0.1633, 0.8204, 0.9606], ["O", 0.9825, 0.1475, 0.9135], ["Sc", 0.8257, 0.0025, 0.942], ["Lu", 0.0008, 0.8366, 0.6618], ["Sc", 0.5104, 0.2654, 0.8277], ["Lu", 0.6401, 0.6438, 0.8206], ["Sc", 0.1634, 0.3343, 0.7186], ["O", 0.664, 0.3431, 0.6368], ["Lu", 0.1627, 0.6675, 0.6678], ["O", 0.1722, 0.3401, 0.6372], ["O", 0.1756, 0.84, 0.6389], ["O", 0.3357, 0.835, 0.9125], ["Sc", 0.5872, 0.7933, 0.8745], ["Sc", 0.8244, 0.3125, 0.7304], ["O", 0.6872, 0.2732, 0.8127], ["Lu", 0.4976, 0.3649, 0.9388], ["O", 0.5024, 0.98, 0.9599], ["O", 0.1546, 0.3072, 0.96], ["O", 0.4147, 0.5425, 0.7983], ["O", 0.8482, 0.1751, 0.855], ["Lu", 0.3687, 0.0462, 0.6633], ["O", 0.0677, 0.0746, 0.859], ["O", 0.8239, 0.8341, 0.6837], ["Lu", 0.1567, 0.1439, 0.9334], ["O", 0.853, 0.182, 0.636], ["O", 0.3388, 0.6767, 0.9618], ["Sc", 0.9973, 0.3376, 0.6616]]}, "structure_after_r2scan": {"lattice_angstrom": [[9.567, 5.524, 0.0], [-9.567, 5.524, 0.0], [0.0, 0.0, 46.967]], "sites_fractional": [["Ga", 0.0003, 0.501, 0.5979], ["Ga", 0.1703, 0.8362, 0.5991], ["Ga", 0.0016, 0.0028, 0.5978], ["Ga", 0.1679, 0.3348, 0.5974], ["Ga", 0.3316, 0.6648, 0.5976], ["Ga", 0.3338, 0.1689, 0.5973], ["Ga", 0.4976, 0.498, 0.5962], ["Ga", 0.6698, 0.8353, 0.5958], ["Ga", 0.502, 0.0037, 0.5969], ["Ga", 0.6652, 0.3328, 0.5981], ["Ga", 0.8367, 0.6656, 0.5964], ["Ga", 0.8348, 0.1701, 0.5971], ["N", 0.167, 0.6687, 0.5846], ["N", 0.3335, 0.0013, 0.5839], ["N", 0.1666, 0.1682, 0.5837], ["N", 0.3321, 0.5008, 0.5832], ["N", 0.4995, 0.8327, 0.5842], ["N", 0.4995, 0.3332, 0.5833], ["N", 0.6687, 0.6665, 0.5837], ["N", 0.8359, 0.0027, 0.5835], ["N", 0.6683, 0.1681, 0.5835], ["N", 0.8347, 0.4992, 0.5835], ["N", 0.0032, 0.836, 0.5845], ["N", 0.0027, 0.3367, 0.5838], ["Ga", 0.1665, 0.6671, 0.5427], ["Ga", 0.333, 0.0, 0.5424], ["Ga", 0.1667, 0.167, 0.5423], ["Ga", 0.3328, 0.5, 0.542], ["Ga", 0.4995, 0.8332, 0.5424], ["Ga", 0.5001, 0.333, 0.5421], ["Ga", 0.6671, 0.6664, 0.5421], ["Ga", 0.8343, 0.0009, 0.5421], ["Ga", 0.667, 0.1671, 0.5423], ["Ga", 0.8335, 0.4994, 0.5422], ["Ga", 0.001, 0.8341, 0.5426], ["Ga", 0.0006, 0.3341, 0.5424], ["N", 0.0, 0.5, 0.5285], ["N", 0.1667, 0.8333, 0.5285], ["N", 0.0, 0.0, 0.5285], ["N", 0.1667, 0.3333, 0.5285], ["N", 0.3333, 0.6667, 0.5285], ["N", 0.3333, 0.1667, 0.5285], ["N", 0.5, 0.5, 0.5285], ["N", 0.6667, 0.8333, 0.5285], ["N", 0.5, 0.0, 0.5285], ["N", 0.6667, 0.3333, 0.5285], ["N", 0.8333, 0.6667, 0.5285], ["N", 0.8333, 0.1667, 0.5285], ["Ga", 0.0, 0.5, 0.4868], ["Ga", 0.1667, 0.8333, 0.4868], ["Ga", 0.0, 0.0, 0.4868], ["Ga", 0.1667, 0.3333, 0.4868], ["Ga", 0.3333, 0.6667, 0.4868], ["Ga", 0.3333, 0.1667, 0.4868], ["Ga", 0.5, 0.5, 0.4868], ["Ga", 0.6667, 0.8333, 0.4868], ["Ga", 0.5, 0.0, 0.4868], ["Ga", 0.6667, 0.3333, 0.4868], ["Ga", 0.8333, 0.6667, 0.4868], ["Ga", 0.8333, 0.1667, 0.4868], ["N", 0.1667, 0.6667, 0.4732], ["N", 0.3333, 1.0, 0.4732], ["N", 0.1667, 0.1667, 0.4732], ["N", 0.3333, 0.5, 0.4732], ["N", 0.5, 0.8333, 0.4732], ["N", 0.5, 0.3333, 0.4732], ["N", 0.6667, 0.6667, 0.4732], ["N", 0.8333, 1.0, 0.4732], ["N", 0.6667, 0.1667, 0.4732], ["N", 0.8333, 0.5, 0.4732], ["N", 0.0, 0.8333, 0.4732], ["N", 1.0, 0.3333, 0.4732], ["Ga", 0.1667, 0.6667, 0.4315], ["Ga", 0.3333, 1.0, 0.4315], ["Ga", 0.1667, 0.1667, 0.4315], ["Ga", 0.3333, 0.5, 0.4315], ["Ga", 0.5, 0.8333, 0.4315], ["Ga", 0.5, 0.3333, 0.4315], ["Ga", 0.6667, 0.6667, 0.4315], ["Ga", 0.8333, 1.0, 0.4315], ["Ga", 0.6667, 0.1667, 0.4315], ["Ga", 0.8333, 0.5, 0.4315], ["Ga", 0.0, 0.8333, 0.4315], ["Ga", 1.0, 0.3333, 0.4315], ["N", 0.0, 0.5, 0.4179], ["N", 0.1667, 0.8333, 0.4179], ["N", 0.0, 0.0, 0.4179], ["N", 0.1667, 0.3333, 0.4179], ["N", 0.3333, 0.6667, 0.4179], ["N", 0.3333, 0.1667, 0.4179], ["N", 0.5, 0.5, 0.4179], ["N", 0.6667, 0.8333, 0.4179], ["N", 0.5, 0.0, 0.4179], ["N", 0.6667, 0.3333, 0.4179], ["N", 0.8333, 0.6667, 0.4179], ["N", 0.8333, 0.1667, 0.4179], ["Ga", 0.0, 0.5, 0.3762], ["Ga", 0.1667, 0.8333, 0.3762], ["Ga", 0.0, 0.0, 0.3762], ["Ga", 0.1667, 0.3333, 0.3762], ["Ga", 0.3333, 0.6667, 0.3762], ["Ga", 0.3333, 0.1667, 0.3762], ["Ga", 0.5, 0.5, 0.3762], ["Ga", 0.6667, 0.8333, 0.3762], ["Ga", 0.5, 0.0, 0.3762], ["Ga", 0.6667, 0.3333, 0.3762], ["Ga", 0.8333, 0.6667, 0.3762], ["Ga", 0.8333, 0.1667, 0.3762], ["N", 0.1667, 0.6667, 0.3626], ["N", 0.3333, 1.0, 0.3626], ["N", 0.1667, 0.1667, 0.3626], ["N", 0.3333, 0.5, 0.3626], ["N", 0.5, 0.8333, 0.3626], ["N", 0.5, 0.3333, 0.3626], ["N", 0.6667, 0.6667, 0.3626], ["N", 0.8333, 1.0, 0.3626], ["N", 0.6667, 0.1667, 0.3626], ["N", 0.8333, 0.5, 0.3626], ["N", 0.0, 0.8333, 0.3626], ["N", 1.0, 0.3333, 0.3626], ["H", 0.3333, 1.0, 0.3409], ["H", 0.1667, 0.1667, 0.3409], ["H", 0.3333, 0.5, 0.3409], ["H", 0.5, 0.8333, 0.3409], ["H", 0.6667, 0.6667, 0.3409], ["H", 0.6667, 0.1667, 0.3409], ["H", 0.8333, 0.5, 0.3409], ["H", 0.0, 0.8333, 0.3409], ["H", 1.0, 0.3333, 0.3409], ["Ga", 0.9996, 0.4967, 0.9996], ["Ga", 0.1639, 0.828, 0.9998], ["Ga", 0.9972, 0.9985, 0.999], ["Ga", 0.1649, 0.3307, 0.9989], ["Ga", 0.3326, 0.6652, 0.0005], ["Ga", 0.3335, 0.1686, 0.0002], ["Ga", 0.497, 0.5, 0.9996], ["Ga", 0.6645, 0.8328, 0.001], ["Ga", 0.5022, 0.9979, 0.9987], ["Ga", 0.6623, 0.3308, 0.9965], ["Ga", 0.8311, 0.6641, 0.0067], ["Ga", 0.8315, 0.167, 0.0001], ["N", 0.1643, 0.6639, 0.0139], ["N", 0.3323, 0.9988, 0.0123], ["N", 0.1647, 0.1636, 0.0132], ["N", 0.3296, 0.4973, 0.0136], ["N", 0.4986, 0.832, 0.0144], ["N", 0.4993, 0.3335, 0.0136], ["N", 0.6653, 0.6662, 0.0142], ["N", 0.8328, 0.9997, 0.0138], ["N", 0.6648, 0.1674, 0.0128], ["N", 0.8312, 0.4963, 0.0128], ["N", 0.9991, 0.8326, 0.0134], ["N", 0.9995, 0.3316, 0.0138], ["Ga", 0.1666, 0.6662, 0.0552], ["Ga", 0.334, 0.0003, 0.0545], ["Ga", 0.1667, 0.1669, 0.0548], ["Ga", 0.3323, 0.4993, 0.0549], ["Ga", 0.4994, 0.8336, 0.0554], ["Ga", 0.5003, 0.3333, 0.0548], ["Ga", 0.6647, 0.6665, 0.0561], ["Ga", 0.8336, 0.0006, 0.0551], ["Ga", 0.6661, 0.1668, 0.0545], ["Ga", 0.8328, 0.497, 0.0553], ["Ga", 0.0017, 0.8353, 0.0557], ["Ga", 0.0004, 0.3328, 0.055], ["N", 0.0, 0.5, 0.0689], ["N", 0.1667, 0.8333, 0.0689], ["N", 0.0, 0.0, 0.0689], ["N", 0.1667, 0.3333, 0.0689], ["N", 0.3333, 0.6667, 0.0689], ["N", 0.3333, 0.1667, 0.0689], ["N", 0.5, 0.5, 0.0689], ["N", 0.6667, 0.8333, 0.0689], ["N", 0.5, 0.0, 0.0689], ["N", 0.6667, 0.3333, 0.0689], ["N", 0.8333, 0.6667, 0.0689], ["N", 0.8333, 0.1667, 0.0689], ["Ga", 0.0, 0.5, 0.1106], ["Ga", 0.1667, 0.8333, 0.1106], ["Ga", 0.0, 0.0, 0.1106], ["Ga", 0.1667, 0.3333, 0.1106], ["Ga", 0.3333, 0.6667, 0.1106], ["Ga", 0.3333, 0.1667, 0.1106], ["Ga", 0.5, 0.5, 0.1106], ["Ga", 0.6667, 0.8333, 0.1106], ["Ga", 0.5, 0.0, 0.1106], ["Ga", 0.6667, 0.3333, 0.1106], ["Ga", 0.8333, 0.6667, 0.1106], ["Ga", 0.8333, 0.1667, 0.1106], ["N", 0.1667, 0.6667, 0.1242], ["N", 0.3333, 1.0, 0.1242], ["N", 0.1667, 0.1667, 0.1242], ["N", 0.3333, 0.5, 0.1242], ["N", 0.5, 0.8333, 0.1242], ["N", 0.5, 0.3333, 0.1242], ["N", 0.6667, 0.6667, 0.1242], ["N", 0.8333, 1.0, 0.1242], ["N", 0.6667, 0.1667, 0.1242], ["N", 0.8333, 0.5, 0.1242], ["N", 0.0, 0.8333, 0.1242], ["N", 1.0, 0.3333, 0.1242], ["Ga", 0.1667, 0.6667, 0.1659], ["Ga", 0.3333, 1.0, 0.1659], ["Ga", 0.1667, 0.1667, 0.1659], ["Ga", 0.3333, 0.5, 0.1659], ["Ga", 0.5, 0.8333, 0.1659], ["Ga", 0.5, 0.3333, 0.1659], ["Ga", 0.6667, 0.6667, 0.1659], ["Ga", 0.8333, 1.0, 0.1659], ["Ga", 0.6667, 0.1667, 0.1659], ["Ga", 0.8333, 0.5, 0.1659], ["Ga", 0.0, 0.8333, 0.1659], ["Ga", 1.0, 0.3333, 0.1659], ["N", 0.0, 0.5, 0.1795], ["N", 0.1667, 0.8333, 0.1795], ["N", 0.0, 0.0, 0.1795], ["N", 0.1667, 0.3333, 0.1795], ["N", 0.3333, 0.6667, 0.1795], ["N", 0.3333, 0.1667, 0.1795], ["N", 0.5, 0.5, 0.1795], ["N", 0.6667, 0.8333, 0.1795], ["N", 0.5, 0.0, 0.1795], ["N", 0.6667, 0.3333, 0.1795], ["N", 0.8333, 0.6667, 0.1795], ["N", 0.8333, 0.1667, 0.1795], ["Ga", 0.0, 0.5, 0.2212], ["Ga", 0.1667, 0.8333, 0.2212], ["Ga", 0.0, 0.0, 0.2212], ["Ga", 0.1667, 0.3333, 0.2212], ["Ga", 0.3333, 0.6667, 0.2212], ["Ga", 0.3333, 0.1667, 0.2212], ["Ga", 0.5, 0.5, 0.2212], ["Ga", 0.6667, 0.8333, 0.2212], ["Ga", 0.5, 0.0, 0.2212], ["Ga", 0.6667, 0.3333, 0.2212], ["Ga", 0.8333, 0.6667, 0.2212], ["Ga", 0.8333, 0.1667, 0.2212], ["N", 0.1667, 0.6667, 0.2348], ["N", 0.3333, 1.0, 0.2348], ["N", 0.1667, 0.1667, 0.2348], ["N", 0.3333, 0.5, 0.2348], ["N", 0.5, 0.8333, 0.2348], ["N", 0.5, 0.3333, 0.2348], ["N", 0.6667, 0.6667, 0.2348], ["N", 0.8333, 1.0, 0.2348], ["N", 0.6667, 0.1667, 0.2348], ["N", 0.8333, 0.5, 0.2348], ["N", 0.0, 0.8333, 0.2348], ["N", 1.0, 0.3333, 0.2348], ["H", 0.3333, 1.0, 0.2565], ["H", 0.1667, 0.1667, 0.2565], ["H", 0.3333, 0.5, 0.2565], ["H", 0.5, 0.8333, 0.2565], ["H", 0.6667, 0.6667, 0.2565], ["H", 0.6667, 0.1667, 0.2565], ["H", 0.8333, 0.5, 0.2565], ["H", 0.0, 0.8333, 0.2565], ["H", 1.0, 0.3333, 0.2565], ["O", 0.2694, 0.4903, 0.7461], ["Lu", 0.4821, 0.9574, 0.7205], ["O", 0.6535, 0.116, 0.745], ["Lu", 0.3186, 0.9213, 0.8698], ["O", 0.4524, 0.375, 0.7497], ["O", 0.0204, 0.1867, 0.6845], ["O", 0.3324, 0.301, 0.8375], ["O", 0.8254, 0.1048, 0.7941], ["O", 0.8565, 0.3476, 0.6877], ["O", 0.3208, 0.3121, 0.9034], ["O", 0.3244, 0.6576, 0.6379], ["O", 0.3365, 0.9686, 0.7529], ["O", 0.6562, 0.773, 0.7874], ["O", 0.4997, 0.51, 0.9616], ["Lu", 0.0993, 0.482, 0.7716], ["O", 0.8383, 0.1668, 0.961], ["O", 0.8638, 0.71, 0.805], ["Sc", 0.1771, 0.1766, 0.6614], ["O", 0.6532, 0.9626, 0.6906], ["Lu", 0.5222, 0.2067, 0.7602], ["O", 0.6544, 0.4692, 0.8267], ["O", 0.8199, 0.9588, 0.7454], ["O", 0.008, 0.4876, 0.9608], ["O", 0.663, 0.8402, 0.9622], ["O", 0.1826, 0.8973, 0.8348], ["Sc", 0.863, 0.0388, 0.8755], ["Lu", 0.9947, 0.9071, 0.8282], ["O", 0.9804, 0.6539, 0.6873], ["O", 0.4153, 0.8151, 0.8507], ["Sc", 0.6857, 0.8201, 0.7141], ["O", 0.6778, 0.8409, 0.6354], ["O", 0.5132, 0.6658, 0.6844], ["Lu", 0.172, 0.9945, 0.732], ["Sc", 0.8455, 0.601, 0.7231], ["O", 0.1334, 0.4739, 0.9107], ["O", 0.9452, 0.4035, 0.811], ["Sc", 0.7157, 0.156, 0.8173], ["O", 0.4542, 0.1494, 0.7053], ["O", 0.249, 0.6808, 0.7946], ["Lu", 0.6646, 0.6486, 0.6576], ["O", 0.5252, 0.8085, 0.7411], ["O", 0.486, 0.5084, 0.6348], ["O", 0.3454, 0.848, 0.6854], ["O", 0.1687, 0.0095, 0.6863], ["Sc", 0.8525, 0.8112, 0.7676], ["O", 0.4951, 0.9987, 0.6358], ["Sc", 0.6575, 0.9469, 0.7723], ["Lu", 0.3167, 0.898, 0.7973], ["Lu", 0.3234, 0.9839, 0.9403], ["O", 0.3239, 0.339, 0.689], ["O", 0.0011, 0.5006, 0.638], ["Lu", 0.5029, 0.8359, 0.6579], ["O", 0.9867, 0.9913, 0.9597], ["O", 0.8439, 0.6613, 0.6361], ["O", 0.9874, 0.8017, 0.7394], ["O", 0.5374, 0.9888, 0.8008], ["O", 0.6929, 0.9376, 0.9055], ["O", 0.1953, 0.4793, 0.8494], ["Lu", 0.8366, 0.0189, 0.6631], ["O", 0.6458, 0.3387, 0.9585], ["Sc", 0.8134, 0.4672, 0.6605], ["O", 0.3324, 0.1741, 0.9594], ["Sc", 0.0035, 0.3265, 0.9384], ["Sc", 0.342, 0.6233, 0.8254], ["O", 0.9899, 0.2971, 0.7415], ["Sc", 0.5152, 0.3582, 0.7082], ["Sc", 0.9807, 0.1334, 0.7661], ["O", 0.6825, 0.3793, 0.7336], ["O", 0.4855, 0.6149, 0.8539], ["O", 0.3183, 0.1622, 0.6362], ["O", 0.2239, 0.0269, 0.9033], ["O", 0.0051, 0.0072, 0.6379], ["Sc", 0.3419, 0.5001, 0.6626], ["Lu", 0.1728, 0.6498, 0.936], ["O", 0.0106, 0.9862, 0.788], ["Sc", 0.5022, 0.8156, 0.9376], ["Lu", 0.3088, 0.4897, 0.8871], ["Lu", 0.0348, 0.2935, 0.8326], ["O", 0.1717, 0.4851, 0.6853], ["O", 0.3699, 0.1718, 0.7927], ["Lu", 0.8242, 0.4902, 0.798], ["O", 0.7018, 0.6643, 0.738], ["O", 0.6871, 0.5101, 0.6869], ["Lu", 0.4888, 0.6005, 0.7568], ["O", 0.165, 0.178, 0.7444], ["O", 0.7707, 0.8481, 0.8532], ["Sc", 0.3038, 0.3099, 0.7827], ["O", 0.4567, 0.676, 0.9066], ["O", 0.9263, 0.5099, 0.7549], ["O", 0.1214, 0.3045, 0.7924], ["O", 0.4337, 0.1371, 0.8597], ["Sc", 0.2622, 0.1713, 0.869], ["O", 0.158, 0.8171, 0.9606], ["O", 0.9731, 0.1436, 0.9129], ["Sc", 0.821, 0.0007, 0.9416], ["Lu", 0.0012, 0.8339, 0.6635], ["Sc", 0.4928, 0.2761, 0.8271], ["Lu", 0.6468, 0.6516, 0.8239], ["Sc", 0.1686, 0.3376, 0.7177], ["O", 0.6664, 0.341, 0.6362], ["Lu", 0.1631, 0.6634, 0.6678], ["O", 0.1743, 0.3377, 0.6373], ["O", 0.1739, 0.8368, 0.6391], ["O", 0.3304, 0.8379, 0.9118], ["Sc", 0.5645, 0.796, 0.8736], ["Sc", 0.8157, 0.3022, 0.7289], ["O", 0.6531, 0.2768, 0.7973], ["Lu", 0.4966, 0.3628, 0.938], ["O", 0.4949, 0.9815, 0.9597], ["O", 0.1478, 0.3065, 0.9598], ["O", 0.4234, 0.5249, 0.7986], ["O", 0.8252, 0.1649, 0.8532], ["Lu", 0.3652, 0.0392, 0.6634], ["O", 0.0525, 0.0984, 0.8552], ["O", 0.8228, 0.8314, 0.6837], ["Lu", 0.1516, 0.1459, 0.9327], ["O", 0.8566, 0.1793, 0.6358], ["O", 0.3363, 0.6771, 0.9616], ["Sc", 0.9999, 0.3356, 0.6613]]}, "definitions": "The barrier for holes is the channel's valence edge less the insulator's, and that for electrons is the insulator's conduction edge less the channel's. By our own rule, the glass's valence edge passes over one filled level for every 20 anions, which in oxides usually puts it 0.2 to 0.7 eV under the highest, and with nitrogen can put it further. Its conduction edge passes over up to as many empty levels that are spread over fewer than ten atoms.", "notes_on_the_results": {"known_limit": "Against 12 measured cases on GaN and SiC, ten of this method's conduction edges were within about 0.8 eV, as often high as low. MgO's was about 3 eV too low, and that of an oxide of Al and Ti 1.5 eV too high. So a change in the barrier for electrons between insulators was no better than predicting none. "}, "run_times": ["r²SCAN and HSE06 on the channel's crystal (4 atoms): 11 s on 16 vCPUs (Intel Xeon).", "melt, quench and vibrations of the glass with PET-MAD, 6 runs (105 atoms): 1,645 to 2,265 s each on 4 vCPUs (AMD EPYC).", "r²SCAN relaxation of the glass in the DFT code, 6 runs (105 atoms): 235 to 772 s each on 16 vCPUs (AMD EPYC, Intel Xeon).", "levels of the glass in the DFT code, once with HSE06 and twice with dielectric-dependent PBE0, 6 runs (105 atoms): 438 to 767 s each on 16 vCPUs (AMD EPYC, Intel Xeon).", "melt and quench of the insulator on the channel with PET-MAD, 10 runs (287 atoms): 771 to 1,441 s each on 16 vCPUs (AMD EPYC, Intel Xeon).", "r²SCAN relaxation of the stack in the DFT code, 10 runs (377 atoms): 451 to 711 s each on 16 vCPUs (AMD EPYC, Intel Xeon)."]}